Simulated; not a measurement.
{"formula": "LuRhO3", "space_group": "Pnma", "property": "relaxed structure and formation energy", "method": {"name": "r²SCAN", "program": "dft", "known_error": "On oxides and halides in our tests, it missed measured formation enthalpies by 0.07 eV per atom and volumes by 1% on average. Its competing phases and elements may have used any of our builds. Put on one zero, their energies agreed within 0.13 meV per atom in nine of ten, but about one magnetic run in fifty ended in another state."}, "notes": ["A learned potential took the relaxation's first steps, and DFT finished it. No distortion of lower symmetry was looked for, except any that an order of spins or orbitals brings, so the crystal may be unstable against one.", "The hull is built from a list of measured and predicted phases of these elements, in the same method. Most of those were relaxed by a learned potential and then loosely by DFT, which in a few left the potential's cell as it was.", "In our tests the cohesive energies of 22 transition metals missed by 0.4 eV per atom on average, and a compound carries its elements' errors in proportion.", "A label such as O1 counts that element's sites, in the structure's order.", "The formation energy is relative to hcp Lu (ferromagnetic in r²SCAN, unlike the real metal; the moments lower that metal by about 25 meV per Lu atom), fcc Rh and O₂ molecules.", "Our list of phases has no other structure of this formula, so none was compared.", "In our tests on compounds of Rh, Ir, Pd, Pt or Au with oxygen or a halogen, the gap in r²SCAN was typically 30 to 50% narrower than HSE06's, which may itself be too wide."], "values": {"formation_energy_eV_per_atom": -2.409, "energy_above_hull_meV_per_atom": 0, "cohesive_energy_eV_per_atom": 6.07, "band_gap_eV": 1.37, "gap_is_direct": true, "least_direct_gap_eV": 1.37, "density_g_per_cm3": 9.79, "volume_Å3_per_atom": 11.06, "magnetic_order": "none", "dimensions_of_bonding": 3, "is_polar": false, "nearest_neighbours_Å": {"Rh–O": 2.04, "Lu–O": 2.17}, "neighbours": {"Lu": "8 O at 2.17 to 2.67 Å [1 more O at 3.26 Å]", "Rh": "6 O (2 at 2.04 and 4 at 2.05 Å) [RhO₆ octahedron, angles 86 to 94°]", "O1": "2 Rh at 2.04 Å and 2 Lu at 2.17 and 2.22 Å", "O2": "2 Rh at 2.05 Å and 3 Lu (1 at 2.21, 1 at 2.43 and 1 at 2.67 Å)"}, "shortest_distances_of_other_pairs_Å": {"Lu–Rh": 3.02, "Lu–Lu": 3.64, "Rh–Rh": 3.76}, "lowest_mixture_of_other_formulas": [{"formula": "Lu2O3", "space_group": "Ia-3", "share_of_atoms": 0.5, "formation_energy_eV_per_atom": -3.86, "structure_is_from": "the Materials Project"}, {"formula": "Rh2O3", "space_group": "Pbcn", "share_of_atoms": 0.5, "formation_energy_eV_per_atom": -0.894, "structure_is_from": "the Materials Project"}], "energy_above_that_mixture_meV_per_atom": -32}, "measured": ["The measured enthalpy of formation is −2.45 eV per atom, at 298 K, by a solid-electrolyte electrochemical cell, taken here to be of the form with space group Pnma (Jacob and Ramesh, Journal of Alloys and Compounds, 2017).", "A measured enthalpy of formation is usually for about 298 K, and from the elements in their standard states. It includes zero-point motion and the heat that the compound and its elements take up from 0 K, which a calculated formation energy leaves out.", "Measured: band gap 2.2 eV (perovskite, approximate value).", "Measured: band gap 2.2 eV (perovskite, approximate).", "Measured: band gap 2.2 eV.", "Measured: formation enthalpy -1180 kJ/mol (at 298 K, by a solid-electrolyte electrochemical cell).", "Measured: formation enthalpy -1180 kJ/mol, or -2.45 eV per atom (at 298 K, by a solid-electrolyte electrochemical cell)."], "structure": {"cell": {"a": 5.687, "b": 7.514, "c": 5.176}, "sites": [["Lu", "4c", 0.0846, 0.25, 0.4688], ["Rh", "4a", 0, 0, 0], ["O", "4c", 0.4426, 0.25, 0.6414], ["O", "8d", 0.1883, 0.5655, 0.6754]], "relaxed_in": "r²SCAN", "before_relaxation": {"source": "a calculated one from the Materials Project", "space_group": "Pnma", "cell": {"a": 5.661, "b": 7.482, "c": 5.15}, "sites": [["Lu", "4c", 0.0851, 0.25, 0.4689], ["Rh", "4a", 0, 0, 0], ["O", "4c", 0.4397, 0.25, 0.6446], ["O", "8d", 0.1871, 0.5672, 0.6738]]}}, "notes_on_the_results": {"notes": ["Through its 8 O, Lu shares faces with 2 Rh, edges with 4 Lu and 4 Rh, and corners with 6 Lu and 2 Rh. Through its 6 O, Rh shares faces with 2 Lu, edges with 4 Lu, and corners with 2 Lu and 6 Rh (Rh–O–Rh 134 to 139°).", "The relaxed crystal is itself among the listed phases, one from the Materials Project, and the Materials Project or the COD lists a sample in its space group.", "No moments survive from a start with parallel spins.", "The band gap is direct, at Γ."]}, "run_times": {"relaxation_and_ground_state": ["r²SCAN single point, 2 runs (20 atoms): 12 s (54 k-points, spin-polarised) and 13 s (180 k-points) on 4 vCPUs.", "r²SCAN relaxation (20 atoms, 54 k-points, 5 steps): 21 s on 4 vCPUs (Intel Xeon 6975P-C).", "r²SCAN single point with band energies (20 atoms, 54 k-points, bands at 72 k-points): 8 s on 16 vCPUs (AMD EPYC).", "r²SCAN single point with band energies (20 atoms, 54 k-points, bands at 8 k-points): 14 s on 4 vCPUs (AMD EPYC).", "Together these used 6.1 vCPU-minutes."]}}